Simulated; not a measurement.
{"formula": "Sc4Hf2Sn3C3", "space_group": "C2/c", "property": "Mössbauer parameters", "of": {"nucleus": "119Sn"}, "method": {"name": "r²SCAN", "program": "dft", "known_error": "In our tests its isomer shifts missed 27 measured ones by 0.12 mm/s on average, and its splittings were typically a quarter off, and too large for tin(II)."}, "notes": ["The parameters are for atoms at rest. Velocities are for the γ ray of 23.87 keV. The splitting has the sign of eQVzz, for the excited level's tabulated quadrupole moment Q of −132 mb (Stone, IAEA, INDC(NDS)-0833, 2021). A site's number counts its element's sites in the structure's order.", "The isomer shift is against CaSnO₃ or SnO₂, from the density at the nucleus by a straight line that is fitted to the measured shifts of 27 sites. How well it ranks similar crystals hasn't been tested.", "Spin–orbit coupling is left out, which can move the gradients at and beside Hf and Sn. In our tests it moved some heavy elements' by next to nothing, and Bi's in Bi₂Se₃ by over half.", "The remaining notes are on the crystal's structure and ground state.", "r²SCAN puts grey tin, the reference for Sn, about 0.1 eV per atom too far below white tin, the metal (against the real difference in Mehl et al., arXiv:2010.07168). So a metal's formation energy can be about 0.1 eV too high for each Sn atom, as our fit to measured intermetallics also finds, with a wide scatter. That changes its energy above the hull only where elemental Sn is a competing phase."], "values": {"sites": {"Sn1": {"isomer_shift_mm_per_s": 2.14, "quadrupole_splitting_mm_per_s": 2.82, "Vzz_1e21_V_per_m2": -34.1, "asymmetry": 0.01, "Vzz_axis": "at 37° to its shortest bond (to Hf)"}, "Sn2": {"isomer_shift_mm_per_s": 2.16, "quadrupole_splitting_mm_per_s": 2.85, "Vzz_1e21_V_per_m2": -34.4, "asymmetry": 0.02, "Vzz_axis": "at 37° to its shortest bond (to Hf)"}}, "mean_isomer_shift_mm_per_s": 2.15}, "structure": {"cell": {"a": 10.081, "b": 5.823, "c": 15.011, "beta": 103}, "sites": [["Sc", "8f", 0.1113, 0.0786, 0.0842], ["Sc", "8f", 0.2195, 0.0863, 0.4158], ["Hf", "8f", 0.059, 0.4141, 0.9197], ["Sn", "4e", 0, 0.9091, 0.25], ["Sn", "8f", 0.1621, 0.4213, 0.249], ["C", "4c", 0.25, 0.25, 0], ["C", "8f", 0.0799, 0.2604, 0.5]], "relaxed_in": "r²SCAN", "starting_structure": "a calculated one from the Open Quantum Materials Database"}, "ground_state": {"method": "r²SCAN", "program": "dft", "energy_above_hull_meV_per_atom": 30, "magnetic_order": "none"}, "notes_on_the_results": {"notes": ["By Löwdin's projections, Sn1's valence shell holds 1.49 s and 2.94 p electrons, of which the p orbital along the axis of Vzz holds 1.29 electrons, and the two across it 0.83 each on average; Sn2's valence shell holds 1.50 s and 2.93 p electrons, of which the p orbital along the axis of Vzz holds 1.29 electrons, and the two across it 0.82 each on average. These counts move charge from anions to cations, so they compare only between sites with like neighbours, and to about 0.03 electron. In our tests such counts followed large changes of a gradient, but not always those of about 10%. In a few test crystals an s electron was worth about +3.6 mm/s of shift, and a p electron −0.4."]}, "run_times": {"this_property": ["r²SCAN single point with electric field gradients, 2 runs (24 atoms): 16 s (225 k-points) and 30 s (484 k-points) on 16 vCPUs (AMD EPYC).", "r²SCAN single point (24 atoms, 225 k-points): 67 s on 16 vCPUs (Intel Xeon).", "Together these used 30 vCPU-minutes."]}}